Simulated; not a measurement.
{"formula": "Ba2La3Ti3NbO15", "space_group": "P3c1", "property": "band gap", "method": {"name": "HSE06, without phonons or spin–orbit coupling, but for the values that name the coupling", "program": "dft"}, "structure": {"cell": {"a": 5.628, "c": 23.19}, "sites": [["Ba", "2a", 0, 0, 0], ["Ba", "2b", "1/3", "2/3", 0.0714], ["La", "2a", 0, 0, 0.1735], ["La", "2b", "1/3", "2/3", 0.3859], ["La", "2c", "2/3", "1/3", 0.2812], ["Ti", "2a", 0, 0, 0.3307], ["Ti", "2b", "1/3", "2/3", 0.2314], ["Ti", "2c", "2/3", "1/3", 0.1293], ["Nb", "2c", "2/3", "1/3", 0.4361], ["O", "6d", 0.0062, 0.4677, 0.4715], ["O", "6d", 0.1099, 0.3337, 0.2848], ["O", "6d", 0.3329, 0.1373, 0.0954], ["O", "6d", 0.3377, 0.1116, 0.8752], ["O", "6d", 0.4497, 0.0015, 0.6922]], "relaxed_in": "r²SCAN", "starting_structure": "a calculated one from the Materials Project"}, "values": {"band_gap_eV": 4.34, "gap_type": "direct", "valence_top_at": "Γ", "conduction_bottom_at": "Γ", "least_direct_gap_eV": 4.34, "band_gap_with_spin_orbit_eV": 4.33}, "ground_state": {"method": "r²SCAN", "program": "dft", "energy_above_hull_meV_per_atom": 7, "band_gap_eV": 3.27, "magnetic_order": "none"}, "notes_on_the_results": {"notes": ["The gap with spin–orbit coupling is HSE06's, less the 0.01 eV that the coupling takes from the gap in r²SCAN on this structure."], "on_the_method": {"known_error": "In our tests on 35 oxides of early transition metals to which it gave over 4 eV, HSE06's gap was always wider than the measured one, mostly an edge of absorption, by 1.0 eV on average."}}, "run_times": {"this_property": ["HSE06 single point with band energies (48 atoms, 16 k-points, bands at 4 k-points): 88 s on 32 vCPUs (AMD EPYC).", "r²SCAN+SOC single point with band energies (48 atoms, 16 k-points, with a search for the band edges over many further k-points): 3.8 min on 16 vCPUs (AMD EPYC).", "Together these used 1.8 vCPU-hours.", "Of these, the runs added for a study of the band edges with spin–orbit coupling (methods run: r²SCAN+SOC) used 60 vCPU-minutes.", "A calculation may also rest on runs that weren't added for it."]}}